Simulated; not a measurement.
{"formula": "Ba6Rh2Pd", "space_group": "P-31m", "property": "relaxed structure and formation energy", "method": {"name": "r²SCAN", "program": "dft", "known_error": "On alloys and other crystals with few anions or none in our tests, it missed measured formation enthalpies by 0.05 eV per atom and volumes by 1.5% on average. Its competing phases and elements may have used any of our builds. Put on one zero, their energies agreed within 0.13 meV per atom in nine of ten, but about one magnetic run in fifty ended in another state."}, "notes": ["A learned potential took the relaxation's first steps, and DFT finished it. No distortion of lower symmetry was looked for, except any that an order of spins or orbitals brings, so the crystal may be unstable against one.", "In our tests the cohesive energies of 22 transition metals missed by 0.4 eV per atom on average, and a compound carries its elements' errors in proportion.", "The states at the Fermi level are averaged over about 0.1 eV.", "The formation energy is relative to bcc Ba, fcc Rh and fcc Pd (ferromagnetic in r²SCAN, unlike the real metal; the moments lower that metal by about 10 meV per Pd atom).", "Our list of phases has no other structure of this formula, so none was compared."], "structure": {"cell": {"a": 7.689, "c": 7.366}, "sites": [["Ba", "6k", 0.3397, 0, 0.2331], ["Rh", "2c", "1/3", "2/3", 0], ["Pd", "1b", 0, 0, 0.5]], "relaxed_in": "r²SCAN", "before_relaxation": {"source": "a calculated one from the Alexandria database", "space_group": "P-31m", "cell": {"a": 7.782, "c": 7.373}, "sites": [["Ba", "6k", 0.3413, 0, 0.2377], ["Rh", "2c", "1/3", "2/3", 0], ["Pd", "1b", 0, 0, 0.5]]}}, "values": {"formation_energy_eV_per_atom": null, "energy_above_hull_meV_per_atom": null, "cohesive_energy_eV_per_atom": 3.3, "band_gap_eV": 0.0, "states_at_fermi_level_per_eV_per_atom": 0.49, "unenhanced_sommerfeld_coefficient_mJ_per_K2_per_mol_of_atoms": 1.16, "density_g_per_cm3": 5.0, "volume_Å3_per_atom": 41.91, "magnetic_order": "antiferromagnetic", "kind_of_order_is_decided_in_this_method": true, "net_moment_μB_per_formula_unit": 0.0, "dimensions_of_bonding": 3, "is_polar": false, "nearest_neighbours_Å": {"Ba–Rh": 3.07, "Ba–Pd": 3.27}, "neighbours": {"Ba": "2 Rh at 3.07 Å and 1 Pd at 3.27 Å", "Rh": "6 Ba at 3.07 Å [octahedron]", "Pd": "6 Ba at 3.27 Å [octahedron]"}, "lowest_mixture_of_other_formulas": [{"formula": "Ba3Rh", "space_group": "C2/m", "share_of_atoms": 0.667, "formation_energy_eV_per_atom": null, "structure_is_by_analogy": true}, {"formula": "BaPd", "space_group": "P6_3/mmc", "share_of_atoms": 0.222, "formation_energy_eV_per_atom": -0.589, "structure_is_from": "the Materials Project"}, {"formula": "BaRh", "space_group": "R-3m", "share_of_atoms": 0.111, "formation_energy_eV_per_atom": null, "structure_is_from": "Alexandria"}], "energy_above_that_mixture_meV_per_atom": null}, "notes_on_the_results": {"notes": ["The hull is built from a list of measured and predicted phases of these elements, in the same method. Most of those were relaxed by a learned potential and then loosely by DFT, which in a few left the potential's cell as it was. Unlike the crystal, the competing phases and elements weren't searched for opposed orders of spins that no one atom holds, which could lower some of them.", "Each spin is spread over several atoms or lies between them. The spin density's absolute value adds up to 0.97 μB per formula unit, and the moments within atomic spheres, without their signs, to 0.09. The state that counts as parallel spins has a net moment of 0.97 μB per formula unit. DFT often gives a metal weak moments that the real one lacks, so this one's may not be real."]}, "run_times": {"relaxation_and_ground_state": ["The learned potential PET-MAD, first guess at the structure, which DFT may not use (9 atoms): 11 s on 4 vCPUs (AMD EPYC).", "r²SCAN single point, 5 runs (9 atoms): from 9 s (96 k-points, light settings) to 57 s (96 k-points, spin-polarised, light settings) on 4 vCPUs (AMD EPYC), summing to 2.0 min.", "r²SCAN single point, 4 runs (spin-polarised, light settings): from 13 s (9 atoms, 96 k-points) to 40 s (18 atoms, 48 k-points) on 16 vCPUs (AMD EPYC), summing to 89 s.", "r²SCAN relaxation, 4 runs (9 atoms): from 10 s (5×5×5 k-mesh, 6 steps) to 21 s (7×7×7 k-mesh, spin-polarised, 2 steps) on 16 vCPUs (AMD EPYC), summing to 60 s.", "r²SCAN single point, 14 runs (spin-polarised): from 28 s to 12 min (both of those: 18 atoms, 32 k-points, light settings) on 4 vCPUs (Intel Xeon), summing to 46 min.", "r²SCAN single point (18 atoms, 192 k-points, spin-polarised): 2.5 min on 16 vCPUs (Intel Xeon).", "r²SCAN relaxation (18 atoms, 192 k-points, spin-polarised, 3 steps): 2.0 min on 16 vCPUs (Intel Xeon).", "r²SCAN single point with band energies (18 atoms, 192 k-points, bands at 114 k-points, spin-polarised): 4.0 min on 16 vCPUs (Intel Xeon).", "Together these used 6.2 vCPU-hours."]}}